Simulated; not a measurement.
{"step": "W(OH)* + H* → W* + H2O*", "face": "tetragonal WSi₂(112)", "about": "Part of a network of reactions for the thermal atomic layer deposition of WSi2 on itself. The slab was cut from the crystal at rev-vdW-DF2's lattice (a = 3.226, c = 7.858 Å), and is 8.4 Å thick, with its lowest 57% of atoms held and Si outermost. In rev-vdW-DF2 it had the lowest surface energy of 19 endings of 9 low-index faces that aren't polar, each in its smallest cell, at chemical potentials midway between those of the film's equilibria with its two neighbouring solids. In rev-vdW-DF2's tests of this slab with Cl, CO and an adatom, a finer k-mesh than the energies' moved an energy of adsorption by up to 0.005 eV (0.3%), a wider cell (where the site was the same) by 0.04 eV (2.4%), and more held layers by 0.09 eV (5.5%), where the percentages are of those energies' mean size. Its outer atoms shift off their symmetric places, in patterns that lie within 0.02 eV a cell of one another. The film is taken to be this form of the crystal, though it may grow in another, or be amorphous.", "method": "Plane-wave PAW DFT in our DFT code. rev-vdW-DF2 made the structures and vibrations, from starts that learned potentials proposed, and r²SCAN+rVV10, optB88-vdW and RPBE are single points on those structures. optB88-vdW is close kin to rev-vdW-DF2, so their agreement shows little, and RPBE has no dispersion, so it binds large fragments too weakly. A star marks what is adsorbed. Each fragment is alone in its cell on a clean face, where a film that grows is crowded and rough. Energies are electronic, with no zero-point energy unless they say so. The slab is W24Si60, with its lowest 48 atoms held, in a cell of 1.24 nm² by 25 Å, with a dipole correction. Its k-mesh is 2×2 shifted for structures and 3×3 for energies, which are extrapolated from a Gaussian smearing of 0.2 eV. Each energy had a search for lower electronic states. rev-vdW-DF2's also tested for a magnet, and the other methods have spin only where it found one. Wavenumbers are with the slab held still, so by the reduced mass the stretch of a bond to one of its atoms is too low, by up to about half where that atom is much the lighter. Reactants and products are each at their lowest found, and apart, from runs that aren't among those timed here. Atoms count as bonded within 1.22 times the sum of their covalent radii plus 0.1 Å, and hollows of different stacking aren't told apart.", "search": "The learned potential PET-MAD began 18 scans and 40 guesses with the bonds half made, and refined the lowest, which it also tried at 24 other places. Another learned potential climbed from 32 copies of the lowest tops. DFT tried 2 of the lowest paths, and a lower one may exist. Moves between sites and conformers are taken to be faster than the step. One calculator jumped between all these structures, which is the likely cause of any warning on its trajectory's energy.", "known_errors": ["Against 15 barriers of small molecules on Ru, Rh, Ir and NiAl, derived from measurements (three are those of functionals that match molecular beams, one of them RPBE), the mean absolute error was 0.41 eV (46% of the mean size) in rev-vdW-DF2, 0.50 (55%) in r²SCAN+rVV10, 0.35 (39%) in optB88-vdW and 0.16 (18%) in RPBE. On average rev-vdW-DF2 put the 7 from the gas 0.56 eV (77%) too low, the 5 splittings on the surface 0.29 eV (31%) too low and the 3 recombinations 0.28 eV (22%) too high. In rev-vdW-DF2, 29 differences between them of over 0.2 eV (0.87 on average) were 58% off, and 86% had the right sign. So rev-vdW-DF2 missed our pass mark (0.2 eV and 25%, with differences under 50% off and 85% right in sign). RPBE met it. Trends between faces are barely tested. No measured case had a halogen, a precursor or a large ligand, or was on Mo or a silicide.", "In all 26 whole reactions that were checked against tabulated enthalpies (of metal halides, carbonyls and RuO₄), all four methods put the way from the gaseous precursor to the film too far uphill, by a mean 1.6 to 1.9 eV a molecule (47% to 57% of the mean size). Their spread doesn't show this error, and how it's shared among the steps is unknown.", "A random 162 steps were searched again on PET-MAD alone, about three times as hard and from another seed. In rev-vdW-DF2 its top was over 0.1 eV lower (about 14% of a typical barrier) in 24, and that much higher in 11. Only 10 of the lower ones were converged saddles that lead to the products, and those were at most 0.5 eV lower.", "As a test of the program alone, VASP made r²SCAN+rVV10 single points on the same structures for 1099 steps of smaller fragments without spin. Its barriers differed from our DFT code's by a mean 0.004 eV (0.6% of their mean size), and by at most 0.03."], "outcome": "The top is a saddle that was converged on DFT's forces, with a negative curvature along its mode. DFT relaxations from its two sides gave the structures before and after it. Those could stop at 0.05 eV/Å, so either may be a shelf and no true minimum. It's the highest point of a path of several stages, not all of which DFT followed.", "top_above_the_reactants_eV": {"rev-vdW-DF2": 2.41, "r²SCAN+rVV10": 2.63, "optB88-vdW": 2.51, "RPBE": 2.59, "range": "0.22 eV, 9% of their mean size (0.22 eV without RPBE)"}, "reaction_energy_eV": {"rev-vdW-DF2": 2.11, "r²SCAN+rVV10": 2.25, "optB88-vdW": 2.19, "RPBE": 2.17, "range": "0.14 eV, 6% of their mean size (0.14 eV without RPBE)", "signs": "agree"}, "rates": {"about": "By transition-state theory, at kT/h over the highest in free energy of the top and the two sides, with no tunnelling, diffusion or count of equivalent paths. Where two fragments meet, a constant is per site, and is to be multiplied by both coverages. The adsorbate's atoms vibrate harmonically on a rigid slab, with imaginary modes and those under 50 cm⁻¹ raised to that, which understates the entropy of what is loosely bound.", "°C": [200, 300, 400], "forward": {"rev-vdW-DF2_zero_point_change_to_the_top_eV": -0.08, "rev-vdW-DF2_prefactor_over_the_top_at_300_°C_per_s": "2.9e+12", "log10_rate_constant_per_s": {"rev-vdW-DF2": [-12.3, -8.0, -4.9], "r²SCAN+rVV10": [-14.6, -9.9, -6.5], "optB88-vdW": [-13.4, -8.9, -5.7], "RPBE": [-14.3, -9.6, -6.3], "range": [2.3, 1.9, 1.6], "range_without_RPBE": [2.3, 1.9, 1.6]}}, "backward": {"rev-vdW-DF2_zero_point_change_to_the_top_eV": -0.21, "rev-vdW-DF2_prefactor_over_the_top_at_300_°C_per_s": "1.4e+12", "log10_rate_constant_per_s": {"rev-vdW-DF2": [11.2, 11.4, 11.5], "r²SCAN+rVV10": [10.3, 10.7, 10.9], "optB88-vdW": [10.8, 11.1, 11.3], "RPBE": [9.9, 10.3, 10.6], "range": [1.3, 1.1, 0.9], "range_without_RPBE": [0.9, 0.7, 0.6]}}}, "in_rev-vdW-DF2": {"apart": {"W(OH)*": "W to 5 Si and 2 W", "H*": "H to 1 Si", "W*": "W to 5 Si and 2 W", "H2O*": "O to 1 Si"}, "along_the_path": {"before": {"eV_against_the_top_on_the_structures_mesh": -1.65, "parting_W1–O2_Å": 1.88, "forming_O2–H4_Å": 3.86, "bonded": "W to 5 Si and 2 W; H to 1 W"}, "top": {"eV_against_the_top_on_the_structures_mesh": 0.0, "parting_W1–O2_Å": 2.09, "forming_O2–H4_Å": 1.4, "bonded": "W to 5 Si and 2 W; H to 1 W"}, "after": {"eV_against_the_top_on_the_structures_mesh": -0.86, "parting_W1–O2_Å": 2.26, "forming_O2–H4_Å": 0.98, "bonded": "W to 5 Si and 2 W"}}, "at_the_top": {"bonds_to_the_slab_Å": {"W1–Si(s)": [2.49, 2.49, 2.53, 2.53, 2.59], "W1–W(s)": [3.12, 3.15], "H4–W(s)": [2.16]}, "own_bonds_Å": {"W1–O2": 2.09, "O2–H3": 0.98}, "bader_charge_e": 0.01, "bader_charges_e": {"W1": 0.41, "O2": -1.1, "H3": 0.55, "H4": 0.15}, "work_function_eV": {"clean": 4.63, "with_it": 4.36}, "d_band_centre_of_the_bonded_atoms_when_clean_eV": -0.31, "largest_move_of_a_slab_atom_Å": 0.41, "wavenumbers_cm-1": "1430i 115 123 135 153 165 404 481 628 714 890 3609", "structure_Å": "W1 0.00 0.00 0.66; O2 1.43 -0.31 2.15; H3 1.79 0.49 2.58; H4 2.17 -0.57 0.99; Si(s) -0.04 -0.02 -1.83; W(s) 2.44 -0.78 -1.13; W(s) -0.84 2.42 -1.18; Si(s) 1.51 1.67 -0.40; Si(s) -1.68 -1.60 -0.50; Si(s) 0.74 -2.32 -0.03; Si(s) -2.34 0.78 0.09"}}, "run_times": ["a search for a fragment's poses with the learned potential PET-MAD (87 atoms): 177 s on 16 vCPUs (AMD EPYC).", "a search for a step's saddles with the learned potential PET-MAD (88 atoms): 3,280 s on 16 vCPUs (AMD EPYC).", "rev-vdW-DF2 search for a saddle and its ends in our DFT code, with the learned potential PET-MAD choosing the steps (88 atoms): 4,205 s on 16 vCPUs (AMD EPYC).", "rev-vdW-DF2 relaxation of a slab in our DFT code (84 atoms): 26 s on 16 vCPUs (AMD EPYC).", "rev-vdW-DF2 single point on a slab in our DFT code, with a search for lower electronic states, 3 runs (84 to 88 atoms): 16 to 370 s each on 16 vCPUs (AMD EPYC).", "r²SCAN+rVV10 single point on a slab in our DFT code, with a search for lower electronic states, 2 runs (84 to 88 atoms): 82 to 162 s each on 16 vCPUs (AMD EPYC).", "optB88-vdW single point on a slab in our DFT code, with a search for lower electronic states, 2 runs (84 to 88 atoms): 29 to 48 s each on 16 vCPUs (AMD EPYC).", "RPBE single point on a slab in our DFT code, with a search for lower electronic states, 2 runs (84 to 88 atoms): 19 to 92 s each on 16 vCPUs (AMD EPYC, Intel Xeon).", "searches for saddles and their ends with a learned potential, and not DFT (88 atoms): 59 s on one shared H100.", "rev-vdW-DF2 force constants of an adsorbate by finite differences in our DFT code (88 atoms): 346 s on 16 vCPUs (AMD EPYC)."]}